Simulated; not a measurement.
{"molecule": "RhBr(CO)3", "what": "How bromotricarbonylrhodium ionises, takes up an electron and breaks into ions, in the gas", "formula": "C3BrO3Rh", "ligands": {"CO": "carbonyl"}, "about": "Each species is calculated as one molecule in vacuum, in its lowest form found. Molecules are chosen to fill series, and some have never been made.", "series": ["The ions of MBr(CO)3, in the gas", "The ions of Rh(CO)3X, in the gas", "The ions of RhBr(CO)ₙ, in the gas", "Ions by the loss of Br from MBr(CO)3, in the gas", "Ions by the loss of X from Rh(CO)3X, in the gas", "Ions by the loss of Br from RhBr(CO)ₙ, in the gas", "Ions by the loss of CO from MBr(CO)3, in the gas", "Ions by the loss of CO from Rh(CO)3X, in the gas", "Ions by the loss of CO from RhBr(CO)ₙ, in the gas"], "method": {"program": "PySCF 2.15.1, with density fitting. Our own code converges most of its orbitals, by direct minimisation, moves the atoms, and does some of its sums in a faster order.", "structures": "Relaxed in ωB97X-D3(BJ) and def2-TZVP (def2-SVP on C and H past 12 atoms), with core potentials beyond Kr, and with diffuse s and p functions for an anion. Differences of its forces gave the harmonic vibrations. Hirshfeld's charges and spins rest on spherical, spin-restricted Hartree–Fock atoms in their ground configurations, with fractional fillings.", "search": "A neutral's shapes, conformers and spins were searched with the learned potential OrbMol-v2, and then with DFT. Each ion was relaxed in its likely spins, first in def2-SVP, from the neutral's structure, from forms that the potential proposed and, with up to 8 atoms, from stretched and bent ones. It's the lowest form that any start reached, even if its bonds changed. Other isomers weren't searched for, and may lie lower.", "energies": "Differences of single points on those structures, with all electrons and scalar relativity (X2C), in x2c-TZVPPall with diffuse s, p and d functions (on H, x2c-TZVPall with a diffuse s). Each electronic state is the lowest found in ωB97X-D3(BJ), and the other methods start from it. Open shells are unrestricted, and so is a singlet where that was found to lower it. The main method is ωB97M-V, whose VV10 term is added after convergence, and B2GP-PLYP is a double hybrid. Each species has the spin that is lowest in ωB97M-V, unless all three other functionals put another lower. PBE0, and r²SCAN more so, tend to spread a hole or an extra electron too widely, which makes such ions too stable. An anion counts only if it holds its electron, in ωB97M-V and at its own structure, since the energy of one that doesn't depends on the basis.", "CCSD(T)": "On BHandHLYP's determinant of the same state, in x2c-QZVPPall with diffuse s to f functions (on H, x2c-TZVPPall with diffuse s and p). The empty orbitals are cut to the natural ones with fillings over about 10⁻⁴, and MP2 adds the rest. The valence is correlated, with the outer core of groups 1 to 12 and the filled d shell of groups 13 and 14. It isn't extrapolated to a complete basis.", "shared_terms": "Every method's value includes the same spin–orbit shift, from two-component X2C with Boettger's screening, in a split-valence basis, with 30% exact and 70% non-collinear Slater exchange, whose spin part is scaled where a transition metal's spin would otherwise change. In tests that scaling itself lowered a state by up to 0.14 eV (2% of an ionisation energy), and which states had it isn't recorded. The shift can also miss much of a degenerate level's lowering, which matters most in small radicals of heavy metals. Adiabatic values and thresholds are for 0 K, with the same unscaled zero-point energies. Vertical ones have none. An affinity is positive where the anion lies below the neutral.", "neutrals_whose_search_was_refined_in_PBE0-D3(BJ)_in_dft": ["Rh(CO)3", "CO"]}, "checks_against_measurements": ["On 24 measured vertical ionisation energies of transition metals' compounds (d⁰ and d¹⁰ halides and oxides, metallocenes and two carbonyls), ωB97M-V is off by a mean of 0.22 eV (2.3%), which passes the limit of 5% that was set beforehand, as do its trends. It had no case like this one, so this counts as unchecked.", "On 23 measured adiabatic ionisation energies of transition metals' compounds (small oxides, carbonyls, Cp compounds and three monofluorides), ωB97M-V is off by a mean of 0.22 eV (2.9%), which passes the limit of 5% that was set beforehand, as do its trends. It had no case like this one, so this counts as unchecked.", "On 36 measured adiabatic electron affinities of transition metals' compounds (mostly oxides and carbonyls, with only two halides), ωB97M-V is off by a mean of 0.20 eV (9.8%), which passes the limit of 12% that was set beforehand, as do its trends. It had no case like this one, so this counts as unchecked.", "On 14 measured vertical detachment energies (two thirds of them of metal halides' closed-shell anions), ωB97M-V is off by a mean of 0.13 eV (2.7%), but that is too few to judge. It gave no value for 1 more. Its mean signed error is -2.0%, and its largest is 0.22 eV. Its differences between related molecules are 17% off, and 5 of the 5 that are clearly not zero have the right sign. The other methods' mean errors are PBE0-D3(BJ) 11.1% on 14, r²SCAN-D4 15.0% on 14, B2GP-PLYP-D3(BJ) 5.4% on 14, CCSD(T) 1.2% on 14.", "On 16 measured thresholds of dissociative ionisation (of halomethanes, three hydrides and three carbonyls), ωB97M-V is off by a mean of 0.25 eV (2.1%), which passes the limit of 3% that was set beforehand, as do its trends. It had no case like this one, so this counts as unchecked.", "Vertical affinities and the other thresholds have no check of their own."], "check_of_the_search": "120 of these molecules, of up to 25 atoms, were drawn at random and calculated again from other starts, with twice the search. Of 63 main-group ones, 59 kept their ionisation energies and adiabatic affinity within 0.05 eV (about 0.5% of an ionisation energy), and in 1 a value changed by over 0.2 eV or only one search found the ion. Of 57 with a transition metal, 54 kept their ionisation energies and adiabatic affinity within 0.05 eV (about 0.5% of an ionisation energy), and in none a value changed by over 0.2 eV or only one search found the ion.", "check_in_a_second_code": "Psi4 1.11 repeated ωB97M-V's single points for 56 small molecules drawn at random, from its own first guess and with no search for the electronic state. Of 99 adiabatic ionisation energies and affinities, 88 agree within 0.02 eV (about 0.2% of an ionisation energy, or 1% of an affinity), and 9 differ by over 0.1 eV. In 8 of those Psi4's total energies are the higher, as they would be if it stopped in a higher state. The median difference is 0.3 meV. ", "ionisation": {"vertical_ionisation_energy": {"eV": {"ωB97M-V": 9.12, "PBE0-D3(BJ)": 9.13, "r²SCAN-D4": 9.11, "B2GP-PLYP-D3(BJ)": 9.35, "CCSD(T)": 9.23}, "agreement": "They agree on its sign, and span 0.24 eV (3% of ωB97M-V's).", "of_which_eV": {"spin–orbit": -0.08}}, "adiabatic_ionisation_energy": {"eV": {"ωB97M-V": 8.85, "PBE0-D3(BJ)": 8.92, "r²SCAN-D4": 8.97, "B2GP-PLYP-D3(BJ)": 9.25, "CCSD(T)": 9.02}, "agreement": "They agree on its sign, and span 0.40 eV (5% of ωB97M-V's).", "of_which_eV": {"zero-point": 0.0, "spin–orbit": -0.03}}, "the_ion's_relaxation_from_the_neutral's_structure_in_ωB97M-V_eV": -0.3, "the_orbital_that_is_emptied_in_ωB97M-V": {"percent_on": {"Rh 4d": 82, "Rh 5s": 12}, "rms_radius_Å": 1.2, "without_that_electron_it_is_a": "doublet"}}, "attachment": {"vertical_electron_affinity": {"eV": {"ωB97M-V": 1.05, "PBE0-D3(BJ)": 1.27, "r²SCAN-D4": 1.36, "B2GP-PLYP-D3(BJ)": 1.08, "CCSD(T)": 1.02}, "agreement": "They agree on its sign, and span 0.34 eV (32% of ωB97M-V's).", "of_which_eV": {"spin–orbit": 0.0}}, "adiabatic_electron_affinity": {"eV": {"ωB97M-V": 1.52, "PBE0-D3(BJ)": 1.7, "r²SCAN-D4": 1.91, "B2GP-PLYP-D3(BJ)": 1.78, "CCSD(T)": 1.58}, "agreement": "They agree on its sign, and span 0.39 eV (26% of ωB97M-V's).", "of_which_eV": {"zero-point": 0.06, "spin–orbit": 0.0}}, "anion's_vertical_detachment_energy": {"eV": {"ωB97M-V": 2.48, "PBE0-D3(BJ)": 2.59, "r²SCAN-D4": 2.66, "B2GP-PLYP-D3(BJ)": 2.67, "CCSD(T)": 2.48}, "agreement": "They agree on its sign, and span 0.19 eV (8% of ωB97M-V's).", "of_which_eV": {"spin–orbit": -0.01}}, "the_ion's_relaxation_from_the_neutral's_structure_in_ωB97M-V_eV": -0.4, "the_extra_electron's_orbital_in_the_relaxed_anion_in_ωB97M-V": {"percent_on": {"C 2p": 30, "Rh 4d": 29, "O 2p": 13, "C 2s": 12, "Br 4p": 10, "beyond the free atoms' filled and partly filled shells": 7}, "rms_radius_Å": 2.1, "without_that_electron_it_is_a": "singlet"}}, "breaking": {"a_threshold_is": "The least energy that an electron has to bring, for two parts at rest in their lowest forms. An ion can appear later than that, since no barrier or rate of breaking is calculated, and attachment happens only at the molecule's resonances, which aren't calculated either. A negative threshold means that the step gives out energy. To break a bond into neutrals or an ion pair, an electron usually has to excite the molecule first, which can take several eV more than the energy given. Only the breaks that are listed were calculated, and another, such as one within a ligand or the loss of H2 or HX, may need less.", "breaks": [{"parts": [{"species": "Rh(CO)3", "name": "tricarbonylrhodium", "spins": {"Rh(CO)3": "doublet", "Rh(CO)3⁺": "singlet", "Rh(CO)3⁻": "singlet"}, "in_ωB97M-V_eV": {"adiabatic ionisation energy": 7.27, "adiabatic electron affinity": 2.15}}, {"species": "Br", "name": "bromine atom", "spins": {"Br": "doublet", "Br⁺": "triplet", "Br⁻": "singlet"}, "in_ωB97M-V_eV": {"adiabatic ionisation energy": 11.71, "adiabatic electron affinity": 3.23}}], "thresholds": [{"bond dissociation energy at 0 K": "RhBr(CO)3 → Rh(CO)3 + Br", "eV": {"ωB97M-V": 3.17, "PBE0-D3(BJ)": 3.18, "r²SCAN-D4": 3.22, "B2GP-PLYP-D3(BJ)": 3.18, "CCSD(T)": 3.26}, "agreement": "They agree on its sign, and span 0.09 eV (3% of ωB97M-V's).", "of_which_eV": {"zero-point": -0.08, "spin–orbit": -0.15}}, {"dissociative ionisation": "e⁻ + RhBr(CO)3 → Rh(CO)3⁺ + Br + 2 e⁻", "eV": {"ωB97M-V": 10.44, "PBE0-D3(BJ)": 10.7, "r²SCAN-D4": 10.94, "B2GP-PLYP-D3(BJ)": 10.8, "CCSD(T)": 10.67}, "agreement": "They agree on its sign, and span 0.50 eV (5% of ωB97M-V's).", "of_which_eV": {"zero-point": -0.03, "spin–orbit": -0.15}, "dissociation_energy_of_RhBr(CO)3⁺_into_these_in_ωB97M-V_eV": 1.59}, {"dissociative ionisation": "e⁻ + RhBr(CO)3 → Rh(CO)3 + Br⁺ + 2 e⁻", "eV": {"ωB97M-V": 14.88, "PBE0-D3(BJ)": 14.93, "r²SCAN-D4": 15.03, "B2GP-PLYP-D3(BJ)": 14.85, "CCSD(T)": 14.94}, "agreement": "They agree on its sign, and span 0.18 eV (1% of ωB97M-V's).", "of_which_eV": {"zero-point": -0.08, "spin–orbit": -0.2}, "dissociation_energy_of_RhBr(CO)3⁺_into_these_in_ωB97M-V_eV": 6.03}, {"dissociative attachment": "e⁻ + RhBr(CO)3 → Rh(CO)3⁻ + Br", "eV": {"ωB97M-V": 1.02, "PBE0-D3(BJ)": 0.87, "r²SCAN-D4": 0.69, "B2GP-PLYP-D3(BJ)": 0.48, "CCSD(T)": 0.88}, "agreement": "They agree on its sign, and span 0.54 eV (53% of ωB97M-V's).", "of_which_eV": {"zero-point": -0.1, "spin–orbit": -0.15}, "dissociation_energy_of_RhBr(CO)3⁻_into_these_in_ωB97M-V_eV": 2.54}, {"dissociative attachment": "e⁻ + RhBr(CO)3 → Rh(CO)3 + Br⁻", "eV": {"ωB97M-V": -0.06, "PBE0-D3(BJ)": -0.08, "r²SCAN-D4": -0.11, "B2GP-PLYP-D3(BJ)": -0.05, "CCSD(T)": 0.0}, "agreement": "They leave its sign open, as one is within 0.05 eV of zero, and span 0.11 eV (183% of ωB97M-V's).", "of_which_eV": {"zero-point": -0.08, "spin–orbit": 0.0}, "dissociation_energy_of_RhBr(CO)3⁻_into_these_in_ωB97M-V_eV": 1.46}, {"ion pair": "e⁻ + RhBr(CO)3 → Rh(CO)3⁺ + Br⁻ + e⁻", "eV": {"ωB97M-V": 7.21, "PBE0-D3(BJ)": 7.44, "r²SCAN-D4": 7.61, "B2GP-PLYP-D3(BJ)": 7.57, "CCSD(T)": 7.41}, "agreement": "They agree on its sign, and span 0.40 eV (6% of ωB97M-V's).", "of_which_eV": {"zero-point": -0.03, "spin–orbit": 0.01}}]}, {"parts": [{"species": "RhBr(CO)2", "name": "bromodicarbonylrhodium", "spins": {"RhBr(CO)2": "singlet", "RhBr(CO)2⁺": "doublet", "RhBr(CO)2⁻": "doublet"}, "in_ωB97M-V_eV": {"adiabatic ionisation energy": 9.04, "adiabatic electron affinity": 2.25}}, {"species": "CO", "name": "carbon monoxide", "spins": {"CO": "singlet", "CO⁺": "doublet"}, "in_ωB97M-V_eV": {"adiabatic ionisation energy": 14.21}, "notes": ["No form of CO⁻ was found that holds its electron and lies less than 1 eV above CO, in ωB97X-D3(BJ) and without zero-point energy."]}], "thresholds": [{"bond dissociation energy at 0 K": "RhBr(CO)3 → RhBr(CO)2 + CO", "eV": {"ωB97M-V": 1.33, "PBE0-D3(BJ)": 1.45, "r²SCAN-D4": 1.47, "B2GP-PLYP-D3(BJ)": 1.46, "CCSD(T)": 1.37}, "agreement": "They agree on its sign, and span 0.14 eV (11% of ωB97M-V's).", "of_which_eV": {"zero-point": -0.08, "spin–orbit": 0.0}}, {"dissociative ionisation": "e⁻ + RhBr(CO)3 → RhBr(CO)2⁺ + CO + 2 e⁻", "eV": {"ωB97M-V": 10.37, "PBE0-D3(BJ)": 10.56, "r²SCAN-D4": 10.63, "B2GP-PLYP-D3(BJ)": 10.88, "CCSD(T)": 10.6}, "agreement": "They agree on its sign, and span 0.51 eV (5% of ωB97M-V's).", "of_which_eV": {"zero-point": -0.1, "spin–orbit": -0.03}, "dissociation_energy_of_RhBr(CO)3⁺_into_these_in_ωB97M-V_eV": 1.52}, {"dissociative ionisation": "e⁻ + RhBr(CO)3 → RhBr(CO)2 + CO⁺ + 2 e⁻", "eV": {"ωB97M-V": 15.55, "PBE0-D3(BJ)": 15.42, "r²SCAN-D4": 15.31, "B2GP-PLYP-D3(BJ)": 15.48, "CCSD(T)": 15.37}, "agreement": "They agree on its sign, and span 0.24 eV (2% of ωB97M-V's).", "of_which_eV": {"zero-point": -0.08, "spin–orbit": 0.0}, "dissociation_energy_of_RhBr(CO)3⁺_into_these_in_ωB97M-V_eV": 6.69}, {"dissociative attachment": "e⁻ + RhBr(CO)3 → RhBr(CO)2⁻ + CO", "eV": {"ωB97M-V": -0.92, "PBE0-D3(BJ)": -0.87, "r²SCAN-D4": -0.95, "B2GP-PLYP-D3(BJ)": -1.05, "CCSD(T)": -0.99}, "agreement": "They agree on its sign, and span 0.18 eV (20% of ωB97M-V's).", "of_which_eV": {"zero-point": -0.14, "spin–orbit": 0.0}, "dissociation_energy_of_RhBr(CO)3⁻_into_these_in_ωB97M-V_eV": 0.6}, {"ion pair": "e⁻ + RhBr(CO)3 → RhBr(CO)2⁻ + CO⁺ + e⁻", "eV": {"ωB97M-V": 13.29, "PBE0-D3(BJ)": 13.11, "r²SCAN-D4": 12.88, "B2GP-PLYP-D3(BJ)": 12.98, "CCSD(T)": 13.0}, "agreement": "They agree on its sign, and span 0.41 eV (3% of ωB97M-V's).", "of_which_eV": {"zero-point": -0.13, "spin–orbit": 0.0}}]}], "notes": ["In ωB97M-V the lowest dissociative ionisation here is e⁻ + RhBr(CO)3 → RhBr(CO)2⁺ + CO + 2 e⁻, at 10.37 eV. Another is lower in B2GP-PLYP-D3(BJ).", "In ωB97M-V the lowest dissociative attachment here is e⁻ + RhBr(CO)3 → RhBr(CO)2⁻ + CO, at -0.92 eV. It's the lowest in the other methods too."]}, "structures": [{"species": "RhBr(CO)3", "spin": "singlet", "spins_relaxed": ["singlet", "triplet"], "starts_relaxed": {"by the learned potential": 22, "by DFT": 11}, "in_ωB97X-D3(BJ)": {"parts": [{"part": "Rh", "count": 1, "Hirshfeld_charge_e": 0.18}, {"part": "Br", "count": 1, "distances_Å": {"Rh–Br": 2.442}, "Hirshfeld_charge_e": -0.29}, {"part": "CO", "count": 1, "distances_Å": {"Rh–C": 1.871}, "Hirshfeld_charge_e": -0.02}, {"part": "CO", "count": 2, "distances_Å": {"Rh–C": 1.946}, "Hirshfeld_charge_e": 0.07}], "angles_degrees": {"Br–Rh–C": [86, 180], "C–Rh–C": [94, 173]}, "zero_point_energy_eV": 0.705, "harmonic_wavenumbers_cm⁻¹": "50 80 82 87 93 254 341 345 402 423 457 460 492 571 579 2168 2208 2273", "atoms_Å": "Rh 0.000 0.000 0.000; Br -1.472 -0.495 -1.884; C 1.125 0.381 1.446; O 1.805 0.612 2.324; C 1.409 -0.856 -1.034; O 2.197 -1.358 -1.663; C -1.560 0.803 0.841; O -2.486 1.257 1.293"}}, {"species": "RhBr(CO)3⁺", "spin": "doublet", "⟨S²⟩_in_ωB97M-V": 0.76, "spins_relaxed": ["doublet", "quartet"], "starts_relaxed": {"by the learned potential": 21, "by DFT": 7}, "in_ωB97X-D3(BJ)": {"parts": [{"part": "Rh", "count": 1, "Hirshfeld_charge_e": 0.45, "Hirshfeld_spin": 0.76}, {"part": "Br", "count": 1, "distances_Å": {"Rh–Br": 2.359}, "Hirshfeld_charge_e": -0.02, "Hirshfeld_spin": 0.22}, {"part": "CO", "count": 3, "distances_Å": {"Rh–C": 1.989}, "Hirshfeld_charge_e": 0.19, "Hirshfeld_spin": 0.02}], "angles_degrees": {"Br–Rh–C": [86, 159], "C–Rh–C": [94, 171]}, "zero_point_energy_eV": 0.7, "harmonic_wavenumbers_cm⁻¹": "50 85 88 94 95 280 316 330 358 360 388 395 488 496 522 2298 2307 2340", "atoms_Å": "Rh 0.000 0.000 0.000; Br -1.524 -0.945 -1.533; C 1.134 0.176 1.625; O 1.746 0.206 2.560; C 1.411 -0.945 -1.047; O 2.171 -1.490 -1.656; C -1.605 0.818 0.857; O -2.528 1.254 1.309"}}, {"species": "RhBr(CO)3⁻", "spin": "doublet", "⟨S²⟩_in_ωB97M-V": 0.76, "starts_relaxed": {"by the learned potential": 18, "by DFT": 6}, "in_ωB97X-D3(BJ)": {"parts": [{"part": "Rh", "count": 1, "Hirshfeld_charge_e": 0.08, "Hirshfeld_spin": 0.44}, {"part": "Br", "count": 1, "distances_Å": {"Rh–Br": 2.59}, "Hirshfeld_charge_e": -0.5, "Hirshfeld_spin": 0.09}, {"part": "CO", "count": 1, "distances_Å": {"Rh–C": 1.868}, "Hirshfeld_charge_e": -0.22, "Hirshfeld_spin": 0.2}, {"part": "CO", "count": 2, "distances_Å": {"Rh–C": 1.924}, "Hirshfeld_charge_e": -0.18, "Hirshfeld_spin": 0.13}], "angles_degrees": {"Br–Rh–C": [94, 149], "C–Rh–C": [96, 144]}, "zero_point_energy_eV": 0.644, "harmonic_wavenumbers_cm⁻¹": "30 56 58 69 76 185 278 354 359 395 419 468 468 502 539 1998 2030 2099", "atoms_Å": "Rh 0.000 0.000 0.000; Br -1.239 0.316 -2.252; C 1.190 0.665 1.277; O 1.889 0.916 2.160; C 1.190 -1.343 -0.695; O 1.950 -2.114 -1.074; C -1.584 0.268 1.060; O -2.489 0.468 1.736"}}], "run_times": ["search over shapes, conformers and spins, with the learned potential OrbMol-v2, 2 runs (6 to 8 atoms): 17 to 27 s each on 4 vCPUs (AMD EPYC).", "ωB97X-D3(BJ) relaxations of a neutral species, with its vibrations, and its single points in four functionals and with spin–orbit coupling, and its ions at that structure, its Hartree–Fock orbitals and its dipole in small fields, in PySCF, 3 runs (6 to 8 atoms): 674 to 2,529 s each on 8 vCPUs (AMD EPYC).", "CCSD(T) in a quadruple-zeta basis, in PySCF, 12 runs (7 to 8 atoms): 339 to 7,593 s each on 32 vCPUs (AMD EPYC, Intel Xeon).", "search over the ions' shapes, conformers and spins, with the learned potential OrbMol-v2, 3 runs (6 to 8 atoms): 33 to 43 s each on 4 vCPUs (AMD EPYC, Intel Xeon).", "ωB97X-D3(BJ) relaxations of a cation, with its vibrations, and its single points in four functionals and with spin–orbit coupling, in PySCF, 3 runs (6 to 8 atoms): 638 to 1,956 s each on 8 vCPUs (AMD EPYC, Intel Xeon).", "ωB97X-D3(BJ) relaxations of an anion, with its vibrations, and its single points in four functionals and with spin–orbit coupling, in PySCF, 3 runs (6 to 8 atoms): 781 to 2,931 s each on 8 vCPUs (AMD EPYC, Intel Xeon).", "ωB97X-D3(BJ) relaxations of a neutral species, with its vibrations, and its single points in four functionals and with spin–orbit coupling, and its ions at that structure, its Hartree–Fock orbitals and its dipole in small fields, in PySCF, 2 runs (1 to 2 atoms): 18 to 21 s each on 4 vCPUs (AMD EPYC).", "CCSD(T) in a quadruple-zeta basis, in PySCF, 5 runs (1 to 2 atoms): 7 to 16 s each on 4 vCPUs (AMD EPYC).", "ωB97X-D3(BJ) relaxations of a cation, with its vibrations, and its single points in four functionals and with spin–orbit coupling, in PySCF, 2 runs (1 to 2 atoms): 17 to 26 s each on 4 vCPUs (AMD EPYC).", "ωB97X-D3(BJ) relaxations of an anion, with its vibrations, and its single points in four functionals and with spin–orbit coupling, in PySCF (1 atoms): 22 s on 4 vCPUs (AMD EPYC).", "CCSD(T) in a quadruple-zeta basis, in PySCF, 6 runs (6 atoms): 305 to 2,591 s each on 16 vCPUs (AMD EPYC, Intel Xeon).", "ωB97X-D3(BJ) relaxations of an anion, in PySCF (2 atoms): 14 s on 4 vCPUs (AMD EPYC)."]}